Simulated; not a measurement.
{"formula": "Tl2CaSnCl6", "space_group": "R3", "property": "relaxed structure and formation energy", "method": {"name": "r²SCAN+rVV10", "program": "our DFT code"}, "notes": ["A learned potential took the relaxation's first steps, and DFT finished it. No distortion of lower symmetry was looked for, except any that an order of spins or orbitals brings, so the crystal may be unstable against one.", "The values with spin–orbit coupling rest on a further run, with no atom moved. All the others leave it out. In our tests on six compounds, our DFT code and VASP differed by 0.01 eV per atom on average in the coupling's effect on the formation energy.", "The hull is built from a list of measured and predicted phases of these elements, in the same method. Most of those were relaxed by a learned potential and then loosely by DFT, which in a few left the potential's cell as it was.", "Without spin–orbit coupling, which lowers free atoms of Tl, Pb, Bi and Po, the cohesive energy is too high.", "A label such as Tl1 counts that element's sites, in the structure's order.", "The formation energy is relative to hcp Tl, fcc Ca, grey Sn and Cl₂ molecules.", "Our list of phases has no other structure of this formula, so none was compared.", "Without spin–orbit coupling, the gap in r²SCAN+rVV10 of a halide of Tl or Pb is typically about 10% too narrow.", "With spin–orbit coupling a gap in r²SCAN+rVV10 is usually too narrow, so it needn't be nearer the real one than the gap without."], "values": {"formation_energy_eV_per_atom": -1.664, "energy_above_hull_meV_per_atom": 49, "cohesive_energy_eV_per_atom": 3.49, "band_gap_eV": 3.41, "gap_is_direct": true, "least_direct_gap_eV": 3.41, "density_g_per_cm3": 4.3, "volume_Å3_per_atom": 30.16, "magnetic_order": "none", "formation_energy_with_spin_orbit_eV_per_atom": -1.623, "band_gap_with_spin_orbit_eV": 3.24, "least_direct_gap_with_spin_orbit_eV": 3.24, "dimensions_of_bonding": 3, "is_polar": true, "nearest_neighbours_Å": {"Ca–Cl": 2.71, "Sn–Cl": 2.79, "Tl–Cl": 3.15}, "neighbours": {"Tl1": "6 Cl (3 at 3.15 and 3 at 3.37 Å)", "Tl2": "6 Cl (3 at 3.21 and 3 at 3.26 Å)", "Ca": "6 Cl at 2.71 Å [CaCl₆ octahedron, angles 85 to 98°]", "Sn": "6 Cl (3 at 2.79 and 3 at 2.83 Å) [SnCl₆ octahedron, angles 85 to 101°]", "Cl1": "1 Ca at 2.71 Å, 1 Sn at 2.79 Å and 2 Tl at 3.21 and 3.37 Å", "Cl2": "1 Ca at 2.71 Å, 1 Sn at 2.83 Å and 2 Tl at 3.15 and 3.26 Å"}, "lowest_mixture_of_other_formulas": [{"formula": "TlCaCl3", "space_group": "Cmcm", "share_of_atoms": 0.5, "formation_energy_eV_per_atom": -2.191, "structure_is_from": "the Materials Project"}, {"formula": "TlSn2Cl5", "space_group": "I4/mcm", "share_of_atoms": 0.32, "formation_energy_eV_per_atom": -1.239, "structure_is_by_analogy": true}, {"formula": "Tl3SnCl5", "space_group": "P4_1", "share_of_atoms": 0.18, "formation_energy_eV_per_atom": -1.229, "structure_is_by_analogy": true}], "energy_above_that_mixture_meV_per_atom": 49}, "structure": {"cell": {"a": 7.66, "c": 17.806}, "sites": [["Tl", "3a", 0, 0, 0], ["Tl", "3a", 0, 0, 0.5001], ["Ca", "3a", 0, 0, 0.7334], ["Sn", "3a", 0, 0, 0.2344], ["Cl", "9b", 0.0862, 0.7434, 0.8078], ["Cl", "9b", 0.0877, 0.3652, 0.3058]], "relaxed_in": "r²SCAN+rVV10", "before_relaxation": {"source": "a calculated one from the Alexandria database", "space_group": "R3", "cell": {"a": 7.673, "c": 19.055}, "sites": [["Tl", "3a", 0, 0, 0], ["Tl", "3a", 0, 0, 0.4994], ["Ca", "3a", 0, 0, 0.7198], ["Sn", "3a", 0, 0, 0.2201], ["Cl", "9b", 0.0859, 0.7459, 0.7944], ["Cl", "9b", 0.0897, 0.355, 0.2966]]}}, "notes_on_the_results": {"notes": ["Through its 6 Cl, Tl1 shares a face with 1 Sn, edges with 3 Ca, and corners with 6 Tl (Tl–Cl–Tl 108 to 112°) and 3 Sn. Through its 6 Cl, Tl2 shares a face with 1 Ca, edges with 3 Sn, and corners with 6 Tl (Tl–Cl–Tl 108 to 112°) and 3 Ca. Through its 6 Cl, Ca shares a face with 1 Tl, edges with 3 Tl, and corners with 3 Tl and 6 Sn. Through its 6 Cl, Sn shares a face with 1 Tl, edges with 3 Tl, and corners with 3 Tl and 6 Ca.", "No moments survive from a start with parallel spins.", "The band gap is direct, at the zone-boundary point k = (0, 0, 1.5). Here k is in the reciprocal axes of the conventional cell."], "on_the_method": {"known_error": "On compounds with a large volume per atom in our tests, it missed measured formation enthalpies by 0.06 eV per atom and volumes by 1.7% on average. Its competing phases and elements may have used any of our builds. Put on one zero, their energies agreed within 0.13 meV per atom in nine of ten, but about one magnetic run in fifty ended in another state."}}, "run_times": {"relaxation_and_ground_state": ["The learned potential PET-MAD, first guess at the structure, which DFT may not use (10 atoms): 10 s on 4 vCPUs (Intel Xeon).", "Our DFT code, r²SCAN+rVV10 single point, 2 runs (10 atoms, 3×3×3 k-mesh): 5 s (spin-polarised) and 10 s on 4 vCPUs.", "Our DFT code, r²SCAN+rVV10 relaxation (10 atoms, 3×3×3 k-mesh, 8 steps): 27 s on 4 vCPUs (Intel Xeon).", "Our DFT code, r²SCAN+rVV10 relaxation (10 atoms, 5×5×5 k-mesh, 2 steps): 7 s on 16 vCPUs (Intel Xeon).", "Our DFT code, r²SCAN+rVV10 single point with band energies, 2 runs (10 atoms, 3×3×3 k-mesh): 8 s (bands at 3 k-points) and 12 s (bands at 41 k-points) on 4 vCPUs.", "Our DFT code, r²SCAN+rVV10+SOC single point with band energies, 2 runs (10 atoms, 3×3×3 k-mesh): 10 s (bands at 7 k-points) and 14 s (with a search for the band edges over many further k-points) on 16 vCPUs (Intel Xeon).", "Together these used 13 vCPU-minutes."]}}